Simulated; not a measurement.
{"formula": "BiInTe2", "space_group": "R3m", "property": "Seebeck coefficient against doping and temperature", "of": {"carriers": "holes"}, "method": {"name": "Boltzmann equation at a constant relaxation time, on HSE06's bands with spin–orbit coupling, as our own script fitted them to its levels and r²SCAN's", "program": "The DFT code and BoltzTraP2 26.3.1", "known_error": "In our tests on five undoped semimetals at 300 K, it had the wrong sign in two, and missed the measured coefficients by 8 to 79 μV/K, while it gave another, Fe₂VAl, a false gap of about 1 eV. In later tests with the DFT code on ScAs and WSi₂, whose bands overlap by over 1 eV, it had the right signs, and missed their small coefficients by up to 7 μV/K. Our only test on a doped crystal whose bands overlap by over 0.1 eV in r²SCAN was Cu₃SbSe₄, which is really a semiconductor, and there it missed measured coefficients by up to 370 μV/K. Our checks add no k-points between the lines that a note describes, so a value can occasionally be off by several times what they show, above all where many bands cross near an edge, as in a supercell."}, "notes": ["Each mass is that of one parabolic band with as many holes and the same conductivity or Seebeck coefficient. Those are of the holes alone, and count the undoped crystal's own among them.", "The values without an axis are for grains of all orientations side by side.", "While one sign of carrier conducts, the coefficient depends on how the relaxation time changes with energy, and not on its length. The second set of values has scattering in proportion to the density of states, which in doped crystals missed measurements by more, nearly always falling short, and sometimes had the wrong sign. Among undoped semimetals it had the measured sign in CoSi, NbP, NbAs, TaAs and ScAs, but on r²SCAN's bands not in Fe₂VAl.", "Doping only moves the Fermi level in the static crystal's bands, which is crude at 10²¹ per cm³. Phonon drag and polarons are left out, and whether the crystal can be so doped or so heated isn't calculated."], "caution": "Some of these results are doubtful; see the notes after them.", "structure": {"cell": {"a": 4.412, "c": 24.324}, "sites": [["Bi", "3a", 0, 0, 0], ["In", "3a", 0, 0, 0.1724], ["Te", "3a", 0, 0, 0.4075], ["Te", "3a", 0, 0, 0.5879]], "relaxed_in": "r²SCAN+rVV10", "starting_structure": "a calculated one from the Alexandria database"}, "values": {"net_doping_per_cm3": [1e+18, 1e+19, 1e+20, 1e+21], "seebeck_coefficient_microvolt_per_K": {"300 K": [15, 33, 70, 31], "600 K": [18, 35, 111, 62], "900 K": [14, 24, 97, 88]}, "seebeck_coefficient_with_scattering_by_density_of_states_microvolt_per_K": {"300 K": [35, 41, 7, 3], "600 K": [28, 31, 25, 3], "900 K": [23, 24, 27, 6]}, "seebeck_coefficient_by_axis_microvolt_per_K": {"a": {"300 K": [null, null, 70, 31], "600 K": [36, 52, 114, 60], "900 K": [28, 38, 105, 85]}, "c": {"300 K": [-3, 16, 71, 32], "600 K": [-3, 14, 106, 65], "900 K": [-3, 6, 86, 93]}}, "conductivity_over_relaxation_time_1e18_per_ohm_m_s": {"300 K": [6.7, 7.0, 19, 110], "600 K": [11, 12, 19, 100], "900 K": [19, 19, 24, 99]}, "conductivity_over_relaxation_time_by_axis_1e18_per_ohm_m_s": {"a": {"300 K": [null, null, 17, 96], "600 K": [9.4, 9.7, 17, 92], "900 K": [16, 16, 20, 86]}, "c": {"300 K": [9.1, 9.3, 22, 130], "600 K": [15, 16, 24, 130], "900 K": [26, 26, 30, 120]}}, "undoped_seebeck_coefficient_microvolt_per_K": {"300 K": 13, "600 K": 17, "900 K": 13}, "undoped_seebeck_coefficient_with_scattering_by_density_of_states_microvolt_per_K": {"300 K": 35, "600 K": 28, "900 K": 23}, "undoped_seebeck_coefficient_by_axis_microvolt_per_K": {"a": {"300 K": null, "600 K": 34, "900 K": 27}, "c": {"300 K": -6, "600 K": -5, "900 K": -4}}, "undoped_conductivity_over_relaxation_time_1e18_per_ohm_m_s": {"300 K": 6.7, "600 K": 11, "900 K": 19}, "undoped_conductivity_over_relaxation_time_by_axis_1e18_per_ohm_m_s": {"a": {"300 K": null, "600 K": 9.4, "900 K": 16}, "c": {"300 K": 9.1, "600 K": 15, "900 K": 26}}, "undoped_carriers_of_each_sign_per_cm3": {"300 K": 1.7e+19, "600 K": 3.4e+19, "900 K": 6.9e+19}, "fermi_level_below_the_valence_band_top_eV": {"300 K": [0.09, 0.1, 0.21, 0.47], "600 K": [0.09, 0.1, 0.19, 0.46], "900 K": [0.1, 0.11, 0.17, 0.44]}, "conductivity_mass_in_electron_masses": {"300 K": [0.11, 0.11, 0.15, 0.26], "600 K": [0.14, 0.14, 0.16, 0.27], "900 K": [0.18, 0.18, 0.19, 0.29]}, "seebeck_mass_in_electron_masses": {"300 K": [0.29, 0.3, 0.53, 1.0], "600 K": [0.44, 0.45, 0.59, 1.0], "900 K": [0.62, 0.63, 0.7, 1.0]}, "highest_power_factor_over_relaxation_time_1e10_W_per_m_K2_s": {"300 K": 12, "600 K": 43, "900 K": 78}, "doping_at_that_power_factor_per_cm3": {"300 K": 5e+20, "600 K": 5e+20, "900 K": 7e+20}, "seebeck_coefficient_at_that_power_factor_microvolt_per_K": {"300 K": 42, "600 K": 80, "900 K": 99}, "with_a_coefficient_of_at_least_100_microvolt_per_K": {"highest_power_factor_over_relaxation_time_1e10_W_per_m_K2_s": {"600 K": 39, "900 K": 78}, "doping_at_that_power_factor_per_cm3": {"600 K": 3e+20, "900 K": 7e+20}, "seebeck_coefficient_at_that_power_factor_microvolt_per_K": {"600 K": 101, "900 K": 101}}, "overlap_of_these_bands_eV": 0.12}, "ground_state": {"method": "r²SCAN+rVV10", "program": "dft", "energy_above_hull_meV_per_atom": 90, "magnetic_order": "none"}, "notes_on_the_results": {"notes": ["The bands are r²SCAN's, corrected by a fit to HSE06's own levels at 53 k-points. Near the edges the fit misses a point that is left out of it by about 3 meV, on average.", "The bands have an overlap of 0.12 eV, against an overlap of 0.18 eV in r²SCAN with spin–orbit coupling. A narrow gap or an overlap can change much with the method, and these results with it.", "Within 0.3 eV of their top, the valence bands have maxima at a point near k = (0, 0.16, 1) (6 valleys, in one spin–orbit branch), at a point near k = (0, 0.16, 1.06) (6 valleys, in one spin–orbit branch, 0.06 eV lower) and at a point near k = (0.42, 0.17, 0.5) (6 valleys, in one spin–orbit branch, 0.22 eV lower). Here k is in the reciprocal axes of the conventional cell. Valleys with a barrier of under 15 meV between them count as one. Where the coupling parts the spins, a valley that is named for a point may lie beside it. Where two bands cross, the interpolation can make the crossing look like a valley.", "The sums count the calculated bands' states within 1.2 eV of the band edges, with BoltzTraP2's limit on the Fermi function's argument (fd._FD_XMAX) set to 60. For the second set, our script finds the mean squared velocity at each energy in bins of 0.005 meV, on up to eight randomly shifted k-meshes.", "BoltzTraP2 interpolated the bands from 4,860 k-points that symmetry leaves distinct, and misses further points near the edges by about 2 meV. The crystal's lattice planes lie up to 8.1 Å apart, so each k-point near a band edge was put on a line of 16 across the zone, at right angles to those planes. As a check, the sums were repeated with lines of half as many, and with a Fourier series that is smoother from one line to the next, and on a coarser mesh of the interpolated bands, each time with other random shifts. That changes the given tables of Seebeck coefficients and conductivities by 5% or less, with a coefficient's size taken as at least 86 μV/K and at most 500. Any that it changes by over 5%, or doesn't give, is null, as is an axis's coefficient wherever its conductivity is. So is any mass or power factor that rests on one, or itself changes by over 10%, or whose best doping isn't settled.", "If the real crystal has a gap, even HSE06 may leave it too narrow or closed, since the structure was relaxed without one, which can move the bonds that set it.", "The undoped crystal's own electrons and holes change the coefficient by 10 μV/K or more up to 10¹⁹ per cm³ at 300 K, up to 10²⁰ at 600 K and up to 10²⁰ at 900 K, and the second set's often at heavier doping and lower temperature too. Those values hang on the overlap, and on giving electrons and holes the same relaxation time.", "The undoped values hang on the overlap, and the coefficient above all on the assumption that electrons and holes have the same relaxation time.", "The highest power factor is sought among the dopings of 10¹⁷ to 10²¹ per cm³ that give the coefficient the carriers' own sign, and leave the Fermi level within 0.5 eV of the overlap. At 300, 600 and 900 K its coefficient is under 100 μV/K in size, so the carriers' own conduction of heat would leave a poor thermoelectric.", "The remaining notes are on the crystal's structure and ground state.", "Another structure of this formula, one built by analogy with a form of TlBiTe₂, in space group R-3m, lies 45 meV per atom below the crystal.", "The ground state's bands, in r²SCAN+rVV10, touch or overlap only slightly, and that functional can close a real gap."]}, "run_times": {"this_property": ["r²SCAN single point, 2 runs (4 atoms): 5 s (75 k-points) and 28 s (1,728 k-points) on 4 vCPUs (AMD EPYC).", "r²SCAN single point with band energies, 2 runs (4 atoms, 392 k-points): 10 s (bands at 11 k-points) and 20 s (bands at 181 k-points) on 4 vCPUs (AMD EPYC).", "r²SCAN single point with band energies (4 atoms, 392 k-points, bands at 612 k-points): 17 s on 16 vCPUs (AMD EPYC).", "r²SCAN+SOC single point with band energies, 10 runs (4 atoms, 400 k-points): from 11 s (bands at 8 k-points) to 24 s (bands at 136 k-points) on 16 vCPUs (AMD EPYC), summing to 3.2 min.", "r²SCAN+SOC single point with band energies (4 atoms, 400 k-points, bands at 4 k-points): 23 s on 4 vCPUs (AMD EPYC).", "Gaussian-process model of a hybrid's correction to the bands, 3 runs: 2 s each on 4 vCPUs (AMD EPYC), summing to 6 s.", "HSE06+SOC single point with band energies, 2 runs (4 atoms, 49 k-points, light settings): 98 s (bands at 20 k-points) and 1.7 min (bands at 25 k-points) on 16 vCPUs (AMD EPYC).", "r²SCAN+SOC single point with band energies, 19 runs (4 atoms, 400 k-points): from 24 s (bands at 216 k-points) to 56 s (bands at 217 k-points) on 16 vCPUs (Intel Xeon), summing to 9.7 min.", "BoltzTraP2, band interpolation and Boltzmann transport, 3 runs (4 atoms, 8 bands): from 3.8 min (3,336 irreducible k-points) to 5.3 min (4,860 irreducible k-points) on 16 vCPUs (AMD EPYC), summing to 14 min.", "BoltzTraP2, band interpolation and Boltzmann transport (4 atoms, 8 bands, 4,860 irreducible k-points): 4.1 min on 4 vCPUs (AMD EPYC).", "BoltzTraP2, band interpolation and search for valleys (4 atoms, 8 bands, 760 irreducible k-points): 33 s on 4 vCPUs (AMD EPYC).", "Together these used 8.5 vCPU-hours."]}}